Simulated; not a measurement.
{"formula": "Cs2CO3", "space_group": "P2_1/c", "property": "relaxed structure and ground state", "method": {"name": "PBE", "program": "VASP 6.6.1", "in_general": "The crystal is relaxed with density functional theory in VASP, a plane-wave PAW code, using PBE, a GGA functional, with spin. DFT starts from a learned potential's guess (PET-MAD or PET-OMat) where that lies near the starting structure, and from the starting structure too where the guess goes far. A few collinear magnetic orders are tried wherever a moment survives, and the relaxation keeps the starting symmetry unless such an order lowers it. All this is at 0 K, for perfectly ordered crystals, without zero-point energy, spin–orbit coupling, a Hubbard U or long-range dispersion forces. VASP gives the energies, forces and stresses, and our own optimiser moves the atoms and the cell, with the stress corrected for the finite cutoff."}, "values": {"volume_Å3_per_atom": 22.79, "density_g_per_cm3": 3.96, "formation_energy_eV_per_atom": -1.739, "band_gap_eV": 3.09, "least_direct_gap_eV": 3.09, "magnetic_order": "none"}, "structure": {"cell": {"a": 6.258, "b": 10.595, "c": 8.265, "beta": 93.4}, "sites": [["Cs", "4e", 0.2462, 0.215, 0.484], ["Cs", "4e", 0.2547, 0.583, 0.331], ["C", "4e", 0.2484, 0.5839, 0.7321], ["O", "4e", 0.0728, 0.6385, 0.7724], ["O", "4e", 0.2469, 0.0357, 0.1931], ["O", "4e", 0.4255, 0.6485, 0.7271]], "relaxed_in": "PBE", "starting_structure": "a calculated one from the Materials Project", "before_relaxation": {"space_group": "P2_1/c", "cell": {"a": 6.166, "b": 10.399, "c": 7.989, "beta": 97.02}, "sites": [["Cs", "4e", 0.2385, 0.2163, 0.4773], ["Cs", "4e", 0.2582, 0.5834, 0.3183], ["C", "4e", 0.2542, 0.5803, 0.7367], ["O", "4e", 0.0982, 0.6262, 0.8141], ["O", "4e", 0.2415, 0.0364, 0.1774], ["O", "4e", 0.4234, 0.6504, 0.7154]]}}, "notes_on_the_results": {"notes": ["Relaxed Cs₂CO₃: space group P2_1/c, 24 atoms in the primitive cell, 22.79 Å³ per atom, 3.96 g/cm³", "Neighbours: Cs1 has 6 O at 3.03 to 3.22 Å [CsO₆ octahedron, angles 78 to 115°]. Cs2 has 8 O at 3.17 to 3.45 Å and 1 C at 3.32 Å [3 more C at 3.62 to 3.64 Å]. C has 3 O (1 at 1.30 and 2 at 1.31 Å) and 1 Cs at 3.32 Å. O1 has 1 C at 1.30 Å and 4 Cs at 3.03 to 3.22 Å. O2 has 1 C at 1.31 Å and 5 Cs at 3.06 to 3.25 Å. O3 has 1 C at 1.31 Å and 5 Cs at 3.13 to 3.45 Å.", "DFT ends in this structure both from the starting structure and from a learned potential's guess.", "Formation energy: −1.739 eV per atom, from bcc Cs (space group Im-3m), graphite (space group P6_3/mmc) and O₂ molecules.", "Magnetism: no moments survive from a start with parallel spins.", "Band gap (PBE): 3.09 eV, direct, at Γ."]}, "run_times": {"this_calculation": ["The learned potential PET-MAD, first guess at the structure, which DFT may not use (24 atoms): 13 s on 4 vCPUs (Intel Xeon).", "VASP, PBE single point, 3 runs (24 atoms): from 52 s (12 k-points, spin-polarised, light settings) to 2.8 min (40 k-points) on 32 vCPUs (AMD EPYC), summing to 4.9 min.", "The learned potential PET-OMat, finite-difference Hessian to precondition DFT's relaxation, 2 runs (24 atoms): 9 s each on 4 vCPUs (Intel Xeon).", "VASP, PBE relaxation, 2 runs (24 atoms): 3.4 min (12 k-points, 6 steps) and 6.8 min (8 k-points, 10 steps) on 32 vCPUs.", "VASP, PBE single point with band energies (24 atoms, 24 k-points, bands at 61 k-points): 4.2 min on 32 vCPUs (AMD EPYC).", "Together these used 10 vCPU-hours."]}}